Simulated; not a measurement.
{"formula": "Sr2NBr", "space_group": "R-3m", "property": "band gap", "method": {"name": "HSE06, without phonons or spin–orbit coupling, but for the values that name the coupling", "program": "dft", "known_error": "In our tests on 150 semiconductors to which it gave 1 to 4 eV, HSE06 missed the measured gap by 0.3 eV on average, and was up to about 1 eV too narrow in ionic ones."}, "notes": ["Coordinates of k are in the reciprocal axes of the conventional cell."], "values": {"band_gap_eV": 2.88, "gap_type": "indirect", "valence_top_at": "zone-boundary point k = (0, 0.5, 1)", "conduction_bottom_at": "Γ", "least_direct_gap_eV": 2.94, "least_direct_gap_at": "zone-boundary point k = (0, 0.5, 1)", "band_gap_with_spin_orbit_eV": 2.86}, "structure": {"cell": {"a": 3.932, "c": 21.985}, "sites": [["Sr", "6c", 0, 0, 0.2728], ["N", "3a", 0, 0, 0], ["Br", "3b", 0, 0, 0.5]], "relaxed_in": "r²SCAN", "starting_structure": "a measured one from the Crystallography Open Database"}, "ground_state": {"method": "r²SCAN", "program": "dft", "energy_above_hull_meV_per_atom": 0, "band_gap_eV": 2.28, "magnetic_order": "none"}, "notes_on_the_results": {"notes": ["The gap with spin–orbit coupling is HSE06's, less the 0.02 eV that the coupling takes from the gap in r²SCAN on this structure."]}, "run_times": {"this_property": ["HSE06 single point with band energies (4 atoms, 108 k-points, bands at 2 k-points): 9 s on 16 vCPUs (AMD EPYC).", "r²SCAN+SOC single point with band energies (4 atoms, 108 k-points, with a search for the band edges over many further k-points): 4 s on 16 vCPUs (AMD EPYC).", "Together these used 3.5 vCPU-minutes.", "Of these, the runs added for a study of the band edges with spin–orbit coupling (methods run: r²SCAN+SOC) used 64 vCPU-seconds.", "A calculation may also rest on runs that weren't added for it."]}}